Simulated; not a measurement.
{"formula": "SrCuScSe2S", "space_group": "Cmcm", "property": "point defect", "of": {"defect": "Sc vacancy"}, "method": {"name": "HSE06 supercell at one k-point, with the atoms held where r²SCAN left them after a search in PBEsol, and corrected for its size", "program": "VASP 6.6.1, with our DFT code for the band gap and the permittivities, and pydefect 0.10.1 for the correction"}, "notes": ["Charges from +1 to −3 were calculated, in a supercell of 60 atoms whose images lie 9.9 Å apart. There, at one mean-value k-point, away from Γ, VASP relaxed 25 defect structures with PBEsol, and then, with r²SCAN, the best at each charge that the defect held. A relaxation stops, often at its first step in the second functional, once it is predicted to gain under 4 meV more in the first or 8 meV in the second, and that gain is counted. One that runs out of steps may have up to 50 meV left. The size correction (after Kumagai and Oba) uses a static permittivity of 14 to 21 by axis.", "At a charge of −1 or above, the vacancy's holes can bond the anions around it in many ways. So further starting structures brought those anions together, or moved one towards the empty site. The most promising new structures, if any, were also relaxed in r²SCAN, and count where it finds them clearly lower. A still lower one isn't ruled out.", "Only the nearest neighbours are listed, so longer bonds may be left out.", "The remaining notes are on the crystal's structure and ground state.", "r²SCAN puts Cu's and Ag's filled d levels too high, so such a compound's gap is typically 0.6 to 1.1 eV too narrow, and can close."], "caution": "Some of these results are doubtful; see the notes after them.", "values": {"host_band_gap_eV": 1.62, "stable_charges": null, "transition_levels": [{"charges": "+1/-1", "above_valence_band_eV": null, "below_conduction_band_eV": null}, {"charges": "-1/-2", "above_valence_band_eV": null, "below_conduction_band_eV": null}, {"charges": "-2/-3", "above_valence_band_eV": null, "below_conduction_band_eV": null}]}, "structure": {"cell": {"a": 3.935, "b": 13.292, "c": 9.914}, "sites": [["Sr", "4c", 0, 0.2606, 0.25], ["Cu", "4c", 0, 0.5253, 0.25], ["Sc", "4a", 0, 0, 0], ["Se", "8f", 0, 0.3635, 0.5564], ["S", "4c", 0, 0.9319, 0.25]], "relaxed_in": "r²SCAN", "starting_structure": "a calculated one from the Open Quantum Materials Database"}, "ground_state": {"method": "r²SCAN", "program": "our DFT code", "energy_above_hull_meV_per_atom": 0, "magnetic_order": "none"}, "notes_on_the_results": {"notes": ["VASP then ran HSE06 on five of the defect's structures and on the perfect cell, with the atoms held. Those are the states that were stable in r²SCAN or might become so, and the hybrid hasn't tested any other charge. The valence-band top is the perfect cell's highest level, moved by r²SCAN's step from its k-point to the true top, and the gap of 1.6 eV is HSE06's by our DFT code.", "The study in r²SCAN has these doubts. The closed shell at a charge of −1 came out unstable beside a stable open one, from whose structure it wasn't started. So a lower form or spin of it may have been missed, and its energy and levels aren't settled. The hybrid ran only on its structures, so a level beside a charge of −1 isn't settled here either.", "A carrier is widely spread in the hybrid. In so small a cell its exchange with itself and the size correction then make its level too deep, so that isn't settled. In our tests such acceptors came out 0.15 to 0.35 eV deeper than measured.", "As the Fermi level rises through the gap, the defect's charge seems to go from +1 to −1, then −2, then −3. (+1/−1) isn't settled, and came out 0.05 eV above the valence-band top and 1.56 eV below the conduction-band bottom. It takes more than one electron at once, but there the charge 0 lies 0.03 eV higher by a hydrogen-like estimate, so near that a negative U isn't shown. (−1/−2) isn't settled, and came out 0.25 eV above the valence-band top and 1.36 eV below the conduction-band bottom. (−2/−3) isn't settled, and came out 0.55 eV above the valence-band top and 1.07 eV below the conduction-band bottom.", "Counting from the valence-band top, the study from r²SCAN's energies, in the same gap, has (+1/−2) at 0.28 eV; (−2/−3) at 0.37 eV. Not all of that study's levels are settled.", "At a charge of −3, its 2 nearest S (at first 2.64 Å away) move about 0.1 Å outwards, its 4 nearest Se (at first 2.73 Å away) move about 0.15 Å outwards, and its 4 nearest Cu (at first 3.18 Å away) move about 0.05 Å inwards. At a charge of −2, with one unpaired electron, its 2 nearest S (at first 2.64 Å away) move about 0.05 Å outwards, its 4 nearest Se (at first 2.73 Å away) move about 0.15 Å outwards, and its 4 nearest Cu (at first 3.18 Å away) move about 0.05 Å inwards. At a charge of −1, its 2 nearest S (at first 2.64 Å away) move about 0.05 Å outwards, its 4 nearest Se (at first 2.73 Å away) move about 0.15 Å outwards, and its 4 nearest Cu (at first 3.18 Å away) move about 0.1 Å inwards. At a charge of +1, one Se atom nearby moves 1.9 Å towards the site, and then has 1 Se at 2.41 Å, 2 Cu at 2.43 to 2.50 Å and 1 Sc at 2.91 Å.", "At a charge of −1 a carrier has a wide orbital, which in so small a cell gains up to 0.10 eV too much by exchange with itself, so it may be bound that much less."], "on_the_method": {"known_error": "This sort of defect wasn't checked systematically, but donors' levels deeper than 0.1 eV were 0.3 eV from measured ones on average, and anion vacancies' 0.5 eV."}}, "run_times": {"this_property": ["Our DFT code, r²SCAN single point (12 atoms, 48 k-points): 14 s on 4 vCPUs (Intel Xeon).", "Our DFT code, HSE06 single point with band energies (12 atoms, 81 k-points, bands at 1 k-point): 94 s on 16 vCPUs (AMD EPYC).", "Our DFT code, r²SCAN single point with band energies (12 atoms, 96 k-points, bands at 4 k-points): 33 s on 4 vCPUs (Intel Xeon).", "Our DFT code, r²SCAN DFPT Γ-point phonons, permittivity and Born charges with their ground state (12 atoms, 96 k-points, further k-points of its own for the field's response): 53 s on 16 vCPUs (AMD EPYC).", "pydefect, finite-size charge corrections, 35 runs: 2 to 4 s each on 4 vCPUs (AMD EPYC), summing to 84 s.", "Its runs, timed or not, include those on the perfect crystal, and the semilocal search for the defect's structures."]}}